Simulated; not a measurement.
{"formula": "AuTeSe", "space_group": "P3m1", "property": "electric field gradients and quadrupole couplings", "method": {"name": "r²SCAN+rVV10", "program": "dft", "known_error": "These runs use's own PAW data, which differ from the ground state's."}, "notes": ["The gradients are for atoms at rest. Vzz is the tensor's principal value of largest size. A coupling is the size of eQVzz/h, for the isotope's tabulated quadrupole moment Q (Stone, IAEA, INDC(NDS)-0833, 2021).", "Spin–orbit coupling is left out, which can move the gradients at and beside Au and Te. In our tests it moved some heavy elements' by next to nothing, and Bi's in Bi₂Se₃ by over half."], "caution": "Some of these results are doubtful; see the notes after them.", "structure": {"cell": {"a": 4.03, "c": 4.93}, "sites": [["Au", "1a", 0, 0, 0], ["Te", "1b", "1/3", "2/3", 0.3056], ["Se", "1c", "2/3", "1/3", 0.7201]], "relaxed_in": "r²SCAN+rVV10", "starting_structure": "a calculated one from the Alexandria database"}, "values": {"sites": {"Au": {"Vzz_1e21_V_per_m2": 4.17, "asymmetry": 0.0, "Vzz_axis": "along c", "isotope": "197Au", "quadrupole_coupling_size_MHz": 55.1, "highest_NQR_line_MHz": 27.6}, "Te": {"Vzz_1e21_V_per_m2": 1.3, "asymmetry": 0.0}, "Se": {"Vzz_1e21_V_per_m2": 2.92, "asymmetry": 0.0}}}, "ground_state": {"method": "r²SCAN+rVV10", "program": "dft", "energy_above_hull_meV_per_atom": 72, "magnetic_order": "none"}, "notes_on_the_results": {"notes": ["By Löwdin's projections in the DFT code, Au's d orbitals hold 9.54 electrons, and dxy + dx²−y² − (dxz + dyz)/2 − dz² is −0.02, with z along the axis of Vzz. These counts move charge from anions to cations, so they compare only between sites with like neighbours, and to about 0.03 electron. A positive imbalance makes Vzz more positive, but uneven p orbitals, which aren't counted, often outweigh it.", "The gradient at Au is less sure than the known error says. Those of linear gold(I) were 11 to 38% too small, and those of square-planar gold(III) up to 1.9 mm/s off, most of all where the measured one is near zero.", "At Te and Se, a coarser mesh of k-points may change the gradient by up to a quarter, or by 0.04 × 10²¹ V/m² where it is small."]}, "run_times": {"this_property": ["r²SCAN+rVV10 single point with electric field gradients (3 atoms, 17,664 k-points): 2.1 min on 4 vCPUs (Intel Xeon).", "r²SCAN+rVV10 single point with electric field gradients on a coarser k-mesh as a check (3 atoms, 6,174 k-points): 80 s on 4 vCPUs (Intel Xeon).", "r²SCAN+rVV10 single point (3 atoms, 3,888 k-points): 57 s on 4 vCPUs (Intel Xeon).", "Together these used 18 vCPU-minutes."]}}